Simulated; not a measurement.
{"formula": "RbK2SnSb3", "space_group": "Cm", "property": "optical response and colour of a metal", "method": {"name": "r²SCAN+rVV10", "program": "dft", "known_error": "In our tests on 21 metals, its reflectance near 633 nm missed the measured one by 4 percentage points in the median, but by 19 to 28 in copper, TiN and AuAl₂, and in an earlier test by 38 in VN."}, "notes": ["The spectrum is that of independent particles, without local fields or spin–orbit coupling. The free electrons' damping isn't calculated, but taken as 0.1 eV. The transitions between bands are smeared by 0.1 eV, and their lifetimes, which would smooth peaks and dips, are left out.", "A reflectance is a flat surface's at normal incidence, and the colour is that of its mirror reflection in daylight. They and ε are means over polarisations. The film is free-standing and has that mean ε, and the sunlight is AM1.5G. The sphere is far smaller than the wavelength, and a value for a range is a mean over photon energy."], "caution": "Some of these results are doubtful; see the notes after them.", "structure": {"cell": {"a": 17.741, "b": 4.305, "c": 7.076, "beta": 96.59}, "sites": [["Rb", "2a", 0, 0, 0], ["K", "2a", 0.2897, 0, 0.7381], ["K", "2a", 0.703, 0, 0.2461], ["Sn", "2a", 0.0862, 0, 0.4903], ["Sb", "2a", 0.3663, 0, 0.2523], ["Sb", "2a", 0.6276, 0, 0.7503], ["Sb", "2a", 0.9207, 0, 0.5009]], "relaxed_in": "r²SCAN+rVV10", "starting_structure": "a calculated one, made by putting other elements into a structure from the Materials Project or the Crystallography Open Database and relaxing it with the learned potential PET-OMat"}, "values": {"unscreened_plasma_energy_of_free_electrons_eV": null, "polarisation_of_plasmon_and_onset": "none, as they are those of the mean ε", "lowest_plasmon_eV": null, "interband_onset_eV": null, "reflectance_percent": {"450 nm": 37, "550 nm": 36, "633 nm": 33, "650 nm": 33}, "permittivity_at_633_nm": {"ε1": 12, "ε2": 5.6}, "interband_ε2": {"0.5 eV": 1.3, "0.75 eV": 0.86, "1 eV": 0.72, "1.25 eV": 2.2, "1.5 eV": 3.1, "2 eV": 5.9, "3 eV": 15, "5 eV": 6.0}, "colour_CIELAB": {"L*": 66, "a*": -2, "b*": -3, "C*": 4}, "sunlight_absorbed_by_an_opaque_piece_percent": 68, "daylight_through_a_10_nm_film_percent": 42, "width_of_hyperbolic_range_eV": 0.0, "absorption_of_a_small_sphere_in_water_um2_per_um3": {"400 to 700 nm": 8.6, "700 to 1350 nm": 1.5}, "mean_interband_ε2_from_800_to_2500_nm": 1.5}, "ground_state": {"method": "r²SCAN+rVV10", "program": "dft", "energy_above_hull_meV_per_atom": 18, "magnetic_order": "none"}, "notes_on_the_results": {"notes": ["In this method it is a semimetal, whose few free carriers depend on how the Fermi level is smeared. Their plasma energy comes out about 0.1 eV, which is too rough to count as a value, and the plasmon gets none either.", "Up to 8 eV, the mean ε₂ of the transitions between bands has local peaks of 15 at 3.0 eV and 11 at 4.5 eV. It is already over 1 at 0.3 eV, the lowest energy that is looked at, so no onset is given. But it falls under 1 higher up. Counting only energies below 5 eV, it stays there longest from 0.64 eV, and that stretch ends at 1.10 eV.", "At 633 nm, by axis, ε is 8.0 + 1.7i at 30° from c, 12 + 8.4i at 36° from a and 17 + 6.7i along b. Depending on the polarisation, the reflectance runs from 23 to 39%, a contrast of 15 points by the unrounded values.", "The absorption of a small sphere of it in water has no strong, clear peak between 0.5 and 5 eV, but rises to 95 μm² per μm³ by 5 eV. The sphere's plasmon needs ε₁ near −3.5 and a small ε₂.", "From 2.99 eV to 5.14 eV, ε₁ is negative for one polarisation and positive for another. But to count as hyperbolic it has to be larger in size than ε₂ in both, and no such range is 0.05 eV wide. Within that stretch it comes nearest at 4.43 eV, where ε is −4.1 + 6.0i along b and 7.5 + 11i at 23° from c.", "The remaining notes are on the crystal's structure and ground state.", "The ground state's bands, in r²SCAN+rVV10, touch or overlap only slightly, and that functional can close a real gap."]}, "run_times": {"this_property": ["r²SCAN+rVV10 single point with independent-particle optics (7 atoms, 135 k-points, 114 bands, k·p interpolation between the k-points): 2.4 min on 4 vCPUs (Intel Xeon)."]}}